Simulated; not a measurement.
{"formula": "Cd3BeS4", "space_group": "I-42m", "property": "relaxed structure and formation energy", "method": {"name": "r²SCAN", "program": "dft", "known_error": "On compounds other than oxides and halides in our tests, it missed measured formation enthalpies by 0.06 eV per atom and volumes by 1.6% on average. Its competing phases and elements may have used any of our builds. Put on one zero, their energies agreed within 0.13 meV per atom in nine of ten, but about one magnetic run in fifty ended in another state."}, "notes": ["A learned potential took the relaxation's first steps, and DFT finished it. No distortion of lower symmetry was looked for, except any that an order of spins or orbitals brings, so the crystal may be unstable against one.", "The hull is built from a list of measured and predicted phases of these elements, in the same method. Most of those were relaxed by a learned potential and then loosely by DFT, which in a few left the potential's cell as it was.", "A label such as Cd1 counts that element's sites, in the structure's order.", "The formation energy is relative to hcp Cd, hcp Be and orthorhombic S₈.", "The gap in r²SCAN is typically 20 to 30% too narrow, by our tests."], "structure": {"cell": {"a": 5.634, "c": 11.119}, "sites": [["Cd", "2a", 0, 0, 0], ["Cd", "4d", 0, 0.5, 0.25], ["Be", "2b", 0, 0, 0.5], ["S", "8i", 0.2186, 0.2186, 0.3887]], "relaxed_in": "r²SCAN", "before_relaxation": {"source": "a calculated one from the Alexandria database", "space_group": "I-42m", "cell": {"a": 5.666, "c": 11.195}, "sites": [["Cd", "2a", 0, 0, 0], ["Cd", "4d", 0, 0.5, 0.25], ["Be", "2b", 0, 0, 0.5], ["S", "8i", 0.2172, 0.2172, 0.3892]]}}, "values": {"formation_energy_eV_per_atom": -0.881, "energy_above_hull_meV_per_atom": 32, "cohesive_energy_eV_per_atom": 3.23, "band_gap_eV": 2.15, "gap_is_direct": true, "least_direct_gap_eV": 2.15, "density_g_per_cm3": 4.47, "volume_Å3_per_atom": 22.06, "magnetic_order": "none", "dimensions_of_bonding": 3, "is_polar": false, "nearest_neighbours_Å": {"Be–S": 2.14, "Cd–S": 2.53}, "neighbours": {"Cd1": "4 S at 2.56 Å [CdS₄ tetrahedron, angles 104 to 122°]", "Cd2": "4 S at 2.53 Å [CdS₄ tetrahedron, angles 105 to 112°]", "Be": "4 S at 2.14 Å [BeS₄ tetrahedron]", "S": "1 Be at 2.14 Å and 3 Cd (2 at 2.53 and 1 at 2.56 Å)"}, "shortest_distances_of_other_pairs_Å": {"Cd–Cd": 3.96, "Cd–Be": 3.96}, "lowest_mixture_of_other_formulas": [{"formula": "CdS", "space_group": "P6_3mc", "share_of_atoms": 0.75, "formation_energy_eV_per_atom": -0.81, "structure_is_from": "the Materials Project"}, {"formula": "BeS", "space_group": "F-43m", "share_of_atoms": 0.25, "formation_energy_eV_per_atom": -1.222, "structure_is_from": "the Materials Project"}], "energy_above_that_mixture_meV_per_atom": 32}, "notes_on_the_results": {"notes": ["Through its 4 S, each Cd shares corners with 8 Cd (Cd–S–Cd 102 to 104°) and 4 Be. Through its 4 S, Be shares corners with 12 Cd.", "Another structure of this formula, one built by analogy in space group P-43m, lies 19 meV per atom above the crystal.", "No moments survive from a start with parallel spins.", "The band gap is direct, at Γ."]}, "run_times": {"relaxation_and_ground_state": ["The learned potential PET-MAD, first guess at the structure, which DFT may not use (8 atoms): 13 s on 4 vCPUs (AMD EPYC).", "r²SCAN single point, 2 runs (8 atoms): 8 s (245 k-points) and 9 s (75 k-points, spin-polarised) on 4 vCPUs (AMD EPYC).", "r²SCAN relaxation (8 atoms, 75 k-points, 4 steps): 10 s on 4 vCPUs (AMD EPYC).", "r²SCAN single point with band energies, 2 runs (8 atoms, 75 k-points): 5 s (bands at 3 k-points) and 10 s (bands at 38 k-points) on 4 vCPUs (AMD EPYC).", "Together these used 3.7 vCPU-minutes."]}}